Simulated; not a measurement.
{"formula": "CsO2", "space_group": "C2/m", "property": "effective masses", "method": {"name": "r²SCAN without spin–orbit coupling or phonons, as the bare bands' conductivity masses, averaged over each edge's carriers at 300 K", "program": "The DFT code and BoltzTraP2 26.3.1", "known_error": "We have no test on magnets or on bands as narrow as its holes', whose masses depend strongly on the functional, and whose real carriers often hop as small polarons."}, "notes": ["A carrier's mass is the harmonic mean over directions.", "The distance to the next band is the least at one k-point, among the states within 0.1 eV of the edge.", "A density-of-states mass is that of one band with both spins which would hold as many carriers.", "The moments are held in their order, which a real crystal may have lost at 300 K. Another order, even of nearly the same energy, can halve or double a heavy mass.", "Coordinates of k are in the reciprocal axes of the conventional cell.", "The remaining notes are on the crystal's structure and ground state.", "Where the moments lie on non-metals, the gap in r²SCAN can be far narrower than a hybrid functional's.", "r²SCAN can choose the wrong magnetic order, or give one to a crystal that really has none."], "caution": "Some of these results are doubtful; see the notes after them.", "values": {"electron_mass_mₑ": 2.1, "electron_masses_by_direction_mₑ": {"at 3° from the normal to the bc plane": 1.5, "along b": 2.4, "at 3° from c": 3.0}, "electron_density_of_states_mass_mₑ": 2.0, "effective_density_of_conduction_states_at_300_K_per_cm3": 7.1e+19, "conduction_bottom_at": "near k = (0, 0.5, 0.5)", "distance_to_the_next_conduction_band_of_its_spin_eV": 4.69, "distance_to_the_conduction_bottom_of_the_other_spin_eV": 3.4, "hole_mass_mₑ": 5.2, "hole_masses_by_direction_mₑ": {"at 3° from the normal to the bc plane": 3.1, "at 3° from c": 7.3, "along b": 8.4}, "hole_density_of_states_mass_mₑ": 4.2, "effective_density_of_valence_states_at_300_K_per_cm3": 2.1e+20, "valence_top_at": "zone-boundary point k = (1, 0, 0)", "distance_to_the_next_valence_band_of_its_spin_eV": "over 3", "distance_to_the_valence_top_of_the_other_spin_eV": 0.57}, "structure": {"cell": {"a": 8.625, "b": 4.154, "c": 4.614, "beta": 121.38}, "sites": [["Cs", "2a", 0, 0, 0], ["O", "4i", 0.4097, 0, 0.412]], "relaxed_in": "r²SCAN", "starting_structure": "a calculated one from the Materials Project"}, "ground_state": {"method": "r²SCAN", "program": "dft", "energy_above_hull_meV_per_atom": 0, "magnetic_order": "ferromagnetic", "kind_of_order_is_decided_in_this_method": false}, "notes_on_the_results": {"notes": ["Holes, whose edge lies at the zone-boundary point k = (1, 0, 0): 3.08 mₑ at 3° from the normal to the bc plane, 7.28 at 3° from c and 8.42 along b, with a harmonic mean of 5.17. Their density-of-states mass, that of one band with both spins which would hold as many carriers as all their valleys do, is 4.17 mₑ. At the edge's own wavevector, the next band of its spin lies 4.61 eV lower. Among the states within 0.1 eV of the edge, that vertical distance falls to about 4.54 eV. The other spin's edge lies about 0.57 eV lower.", "The gap of these bands, 0.33 eV, is well under HSE06's, 2.07, so their edges may be other states than the real ones, or have other shapes.", "The remaining notes are on the crystal's structure and ground state.", "The crystal's relaxation began in space group I4/mmm with 3 atoms in the primitive cell, and didn't keep that symmetry.", "The magnetic order is undecided, since an order that lay near or below parallel spins in rougher runs has no final run on this structure."]}, "run_times": {"this_property": ["r²SCAN single point with band energies, 5 runs (3 atoms, 600 k-points, spin-polarised): from 18 s (bands at 92 k-points) to 26 s (bands at 320 k-points) on 4 vCPUs (AMD EPYC), summing to 1.9 min.", "BoltzTraP2, band interpolation and Boltzmann transport (3 atoms, 2 bands, 546 irreducible k-points): 12 s on 4 vCPUs (Intel Xeon).", "Together these used 8.2 vCPU-minutes."]}}